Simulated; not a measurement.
{"formula": "Ba2AgGaSe5", "space_group": "Cmc2_1", "property": "relaxed structure and formation energy", "method": {"name": "r²SCAN+rVV10", "program": "dft"}, "notes": ["A learned potential took the relaxation's first steps, and DFT finished it. No distortion of lower symmetry was looked for, except any that an order of spins or orbitals brings, so the crystal may be unstable against one.", "The hull is built from a list of measured and predicted phases of these elements, in the same method. Most of those were relaxed by a learned potential and then loosely by DFT, which in a few left the potential's cell as it was.", "In our tests the cohesive energies of 22 transition metals missed by 0.4 eV per atom on average, and a compound carries its elements' errors in proportion.", "A label such as Ba1 counts that element's sites, in the structure's order.", "Our list of phases has no other structure of this formula, so none was compared.", "r²SCAN+rVV10 puts Cu's and Ag's filled d levels too high, so such a compound's gap is typically 0.6 to 1.1 eV too narrow, and can close."], "caution": "Some of these results are doubtful; see the notes after them.", "values": {"formation_energy_eV_per_atom": -1.259, "energy_above_hull_meV_per_atom": 81, "cohesive_energy_eV_per_atom": 3.94, "band_gap_eV": 0.36, "gap_is_direct": true, "least_direct_gap_eV": 0.36, "density_g_per_cm3": 5.63, "volume_Å3_per_atom": 27.76, "magnetic_order": "none", "dimensions_of_bonding": 3, "is_polar": true, "nearest_neighbours_Å": {"Ga–Se": 2.37, "Se–Se": 2.45, "Ag–Se": 2.76, "Ba–Se": 3.18}, "neighbours": {"Ag": "5 Se (2 at 2.76, 2 at 2.81 and 1 at 2.94 Å) [AgSe₅ square pyramid]", "Ba1": "8 Se at 3.18 to 3.37 Å", "Ba2": "8 Se at 3.31 to 3.66 Å", "Ga": "4 Se (1 at 2.37, 1 at 2.39 and 2 at 2.53 Å) [GaSe₄ tetrahedron, angles 106 to 114°]", "Se1": "2 Ga at 2.53 Å (114° apart), 1 Ag at 2.94 Å and 2 Ba at 3.18 and 3.23 Å", "Se2": "1 Ga at 2.39 Å, 2 Ag at 2.76 Å and 3 Ba (2 at 3.54 and 1 at 3.66 Å)", "Se3": "1 Se at 2.45 Å, 2 Ag at 2.81 Å and 3 Ba (1 at 3.31 and 2 at 3.33 Å)", "Se4": "1 Se at 2.45 Å and 4 Ba (2 at 3.25 and 2 at 3.35 Å)", "Se5": "1 Ga at 2.37 Å and 4 Ba (2 at 3.34 and 2 at 3.37 Å)"}, "shortest_distances_of_other_pairs_Å": {"Ag–Ga": 3.38, "Ag–Ba": 3.71, "Ba–Ga": 3.85}, "lowest_mixture_of_other_formulas": [{"formula": "Ba2GaSe4", "space_group": "P2_1/c", "share_of_atoms": 0.506, "formation_energy_eV_per_atom": -1.69, "structure_is_from": "the Materials Project"}, {"formula": "Ba2Ag8Se7", "space_group": "Pmn2_1", "share_of_atoms": 0.236, "formation_energy_eV_per_atom": -0.668, "structure_is_by_analogy": true}, {"formula": "BaGa2Se4", "space_group": "Cccm", "share_of_atoms": 0.136, "formation_energy_eV_per_atom": -1.274, "structure_is_from": "the Materials Project"}, {"formula": "BaSe3", "space_group": "P-42_1m", "share_of_atoms": 0.122, "formation_energy_eV_per_atom": -1.266, "structure_is_from": "the Materials Project"}], "energy_above_that_mixture_meV_per_atom": 81}, "structure": {"cell": {"a": 4.258, "b": 21.344, "c": 10.996}, "sites": [["Ag", "4a", 0, 0.1852, 0], ["Ba", "4a", 0, 0.0534, 0.2197], ["Ba", "4a", 0, 0.1793, 0.5952], ["Ga", "4a", 0, 0.4049, 0.337], ["Se", "4a", 0, 0.0523, 0.9305], ["Se", "4a", 0, 0.293, 0.3465], ["Se", "4a", 0, 0.3302, 0.6643], ["Se", "4a", 0, 0.3648, 0.8766], ["Se", "4a", 0, 0.4398, 0.1323]], "relaxed_in": "r²SCAN+rVV10", "before_relaxation": {"source": "a calculated one from the Alexandria database", "space_group": "Cmc2_1", "cell": {"a": 4.338, "b": 21.748, "c": 11.12}, "sites": [["Ag", "4a", 0, 0.1833, 0], ["Ba", "4a", 0, 0.0537, 0.2191], ["Ba", "4a", 0, 0.1787, 0.594], ["Ga", "4a", 0, 0.4052, 0.3375], ["Se", "4a", 0, 0.0515, 0.9296], ["Se", "4a", 0, 0.2941, 0.3498], ["Se", "4a", 0, 0.3299, 0.6641], ["Se", "4a", 0, 0.3657, 0.8767], ["Se", "4a", 0, 0.439, 0.1318]]}}, "notes_on_the_results": {"notes": ["With a gap as narrow as this crystal's, r²SCAN+rVV10 can put the wrong valley lowest, as it does in Ge.", "Through its 5 Se, Ag shares a face with 1 Ba, edges with 2 Ag, 3 Ba and 2 Ga, and corners with 5 Ba. Through its 8 Se, Ba1 shares faces with 1 Ag and 2 Ba, edges with 2 Ba and 2 Ga, and corners with 3 Ag, 8 Ba and 2 Ga. Through its 8 Se, Ba2 shares faces with 2 Ba, edges with 3 Ag, 2 Ba and 2 Ga, and corners with 2 Ag, 10 Ba and 1 Ga. Through its 4 Se, Ga shares edges with 2 Ag and 4 Ba, and corners with 3 Ba and 2 Ga (Ga–Se–Ga 114°).", "The formation energy is relative to fcc Ag, bcc Ba, α-Ga and trigonal Se.", "No moments survive from a start with parallel spins.", "The band gap is direct, at the zone-boundary point k = (0, 1, 0). Here k is in the reciprocal axes of the conventional cell."], "on_the_method": {"known_error": "On compounds with a large volume per atom in our tests, it missed measured formation enthalpies by 0.06 eV per atom and volumes by 1.7% on average. Its competing phases and elements may have used any of our builds. Put on one zero, their energies agreed within 0.13 meV per atom in nine of ten, but about one magnetic run in fifty ended in another state."}}, "run_times": {"relaxation_and_ground_state": ["The learned potential PET-MAD, first guess at the structure, which DFT may not use (18 atoms): 12 s on 4 vCPUs (AMD EPYC).", "r²SCAN+rVV10 single point, 3 runs (18 atoms): from 18 s (24 k-points, light settings) to 37 s (20 k-points, spin-polarised) on 4 vCPUs (AMD EPYC), summing to 84 s.", "r²SCAN+rVV10 single point (18 atoms, 80 k-points): 19 s on 16 vCPUs (AMD EPYC).", "r²SCAN+rVV10 relaxation (18 atoms, 40 k-points, 8 steps): 31 s on 16 vCPUs (AMD EPYC).", "r²SCAN+rVV10 single point with band energies, 2 runs (18 atoms, 40 k-points): 18 s (bands at 11 k-points) and 34 s (bands at 69 k-points) on 16 vCPUs (AMD EPYC).", "Together these used 34 vCPU-minutes."]}}